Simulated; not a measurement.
{"formula": "Y4Co3Al16", "space_group": "P4/mmm", "property": "orbital make-up of the electronic states", "method": {"name": "r²SCAN, with Löwdin's projections of the states", "program": "our DFT code", "known_error": "In our tests on 61 crystals, our DFT code and VASP agreed within 0.05 eV on a centre and 1 point on a share nine times in ten, but another choice of orbitals often changes a share by 10 to 60% of itself, and typically moves a centre by 0.1 eV, or by 0.3 for an early metal's d and 0.7 for a metal's p."}, "notes": ["Our DFT code projects the states on free atoms' orbitals, made orthogonal by Löwdin's method, and our own script averages over energy, so counts and shares are approximate.", "A shell's centre is the mean energy of the middle 80% of its filled states, over all its element's atoms, and its marks are the means around their 10% and 90% points. Its count includes its share of the bonds, so a formally empty shell has one too.", "Energies are from the Fermi level, and states are counted down to −12 eV, or −17 for Y 4d and Al 3p. A shell may have gaps between its marks, so its centre is a mean and needn't be a level. Weight in a distant band can pull a mark far out, and the centre too.", "Densities of states are of both spins, and are converged to about 5%, except beside narrow peaks and in dips. Those at the Fermi level are averaged over about 0.1 eV, so beside a steep edge they take in its tail.", "The rest of the states lies in shells that aren't named, such as most elements' outer s, or in no orbital, as between the atoms. Most metals' empty p shells aren't projected on, so their neighbours' counts and shares take in part of that weight.", "The d shell of Y is wide enough to take in part of the neighbours' states, so its weight in the filled states and at the Fermi level can be too high.", "The remaining notes are on the crystal's structure and ground state.", "r²SCAN puts the magnetic metals Cr, Fe and Co too low in energy beside many of their compounds, so one that has been made can seem unstable, most of all where that element is among its competing phases."], "structure": {"cell": {"a": 5.995, "c": 11.119}, "sites": [["Y", "4i", 0, 0.5, 0.193], ["Co", "1a", 0, 0, 0], ["Co", "2e", 0, 0.5, 0.5], ["Al", "2g", 0, 0, 0.2136], ["Al", "2h", 0.5, 0.5, 0.1927], ["Al", "4j", 0.2756, 0.2756, 0], ["Al", "8r", 0.2495, 0.2495, 0.3853]], "relaxed_in": "r²SCAN", "starting_structure": "a calculated one from the Alexandria database"}, "values": {"filled_shells": {"Y 4d": {"electrons_per_atom": 2.6, "centre_eV": -2.53, "lower_mark_eV": -5.8, "upper_mark_eV": -0.6}, "Co 3d": {"electrons_per_atom": 8.1, "centre_eV": -1.81, "lower_mark_eV": -3.1, "upper_mark_eV": -0.8}, "Al 3p": {"electrons_per_atom": 2.1, "centre_eV": -3.26, "lower_mark_eV": -7.1, "upper_mark_eV": -0.9}}, "states_at_the_fermi_level_per_eV_per_atom": 0.21, "mean_states_per_eV_per_atom_in_ranges_from_the_fermi_level": {"−1.5 to 0 eV": 0.58, "−0.3 to 0 eV": 0.25, "0 to 0.3 eV": 0.23, "0 to 1.5 eV": 0.33}, "shares_at_the_fermi_level_percent": {"Al 3p": 44, "Co 3d": 23, "Y 4d": 23, "the rest": 9}, "states_at_the_fermi_level_per_eV_per_atom_of_its_element": {"Y 4d": 0.28, "Co 3d": 0.38, "Al 3p": 0.13}}, "ground_state": {"method": "r²SCAN", "program": "our DFT code", "energy_above_hull_meV_per_atom": 16, "magnetic_order": "none"}, "notes_on_the_results": {"notes": ["Within 1.5 eV of the Fermi level the density of states, per eV and atom and averaged over about 0.1 eV, is highest (1.02) at −1.20 eV. It stays above half of that from −2.93 to −0.68 eV, which reaches beyond those 1.5 eV. Within 1.5 eV of the Fermi level it is lowest (0.20) at +0.45 eV."]}, "run_times": {"this_property": ["Our DFT code, r²SCAN single point with density of states (23 atoms, 144 k-points, 726-point k-mesh for the density of states): 33 s on 16 vCPUs (AMD EPYC)."]}}